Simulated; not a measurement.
{"material": "amorphous Al₂O₃ on monolayer MoS₂", "family": "amorphous insulators on monolayer channels", "design": {"channel": "MoS2", "host": "Al", "guest": "Al", "share": 0.4, "nitrogen": 0}, "what": "one periodic stack of amorphous Al₂O₃ and monolayer MoS₂, with two interfaces", "formula": "Al54Mo12H8O85S24", "method": "A stack is periodic, with one perfect trigonal prismatic sheet of 12 formula units between the two faces of a film of the insulator. The film was melted and quenched alone by the learned potential PET-MAD, with every mass set to 25 u, and four hydrogens on each face, which extra anions balance (two H₂O in an oxide). Restraints kept it within 21 Å, the anions apart, and each hydrogen on an anion near its face. That potential, with D3's dispersion, laid the sheet on the film and set the stack's height. Then r²SCAN+rVV10 relaxed its atoms for up to about eight steps at Γ, and r²SCAN at one other k-point lined up the sheet and the film's middle by the potentials at their atoms. The insulator's edges are medians over 6 cells of the glass alone, which PET-MAD quenched and r²SCAN relaxed. They are from PBE0 with 1/ε∞ of exact exchange, in one snapshot of PET-MAD's zero-point and 300 K vibrations. The sheet is cut from the 2H crystal, as r²SCAN+rVV10 relaxes that. Its edges are the free sheet's in HSE06, each moved as spin–orbit coupling moves r²SCAN's. The code is our DFT code, but for the crystal, the spin–orbit shifts and the glass's ε∞, which are VASP's.", "check_against_measurements": {"summary": "This method failed its check, against 20 barriers for holes by photoemission on MoS₂ and WS₂ of one or more layers. A change of insulator was 1.31 eV off (root mean square), where 0.5 was allowed and predicting no change gives 1.28. The values were 1.0 eV off, and the worst, one each of TiO₂ and ZnO, 2.5 eV. Three changes of channel on silica were 0.95 eV off, against 0.57. Six conduction edges by internal photoemission were from 0.4 eV too low to 1.4 eV too high. These figures are from before hydrogen was tethered to the anions in the melt. The channel's gap, which the barrier for electrons subtracts, is unchecked, as are the density, the permittivity and the bonds.", "properties": {}}, "caveats": ["The barriers rest on the dipoles of the film's faces, which the potential and the assumed amount of hydrogen set, and the standard errors leave that out. The potential feels no long-range field, and nothing keeps a film unpolarised. So a stack's barriers are for the film's middle, between faces whose own can differ by 2 eV. An insulator that is grown on a sheet may meet it quite differently, and its screening of the sheet's gap isn't included.", "A stack has a gap if r²SCAN gives it over 0.3 eV at its one k-point. The others are averaged in, and the mean is unsound if they are the majority.", "By our own rule, a cell is partly crystallised if its cations' strongest Bragg peak is over half a perfect crystal's. Glassy ones have 0.15 to 0.4 of it, and some lie between.", "The hybrid's gaps of these glasses can miss those of real films by about 2 eV either way. Silica's is 9.9 eV against a measured 8.9 (Afanas'ev and Stesmans, 2000).", "The quick quench leaves defects in some films, such as molecules of water, or silicon with under four anions."], "against_photoemission": "In this design's mean, the insulator's conduction edge over the channel's valence edge is 0.23 eV above one group's measured value, and the barrier for holes is 0.39 eV below one group's measured value. In this design's estimate for four sheets, against channels of more than one layer, the barrier for holes is 0.30 eV above the median of 2 series of measurements (whose values span 0.0 eV).", "this_stack": {"electron_barrier_ev": 1.993, "hole_barrier_ev": 3.168, "r2scan_gap_at_one_k_point_ev": 2.12}, "mean_of_all_stacks": {"electron_barrier_ev": 2.238, "hole_barrier_ev": 2.924, "percent_with_a_gap": 100.0}, "partly_crystallised": false, "strongest_bragg_peak_of_the_cations": 0.222, "closest_pair_across_without_hydrogen": {"atoms": "S–O", "angstrom": 2.8}, "hydrogens_on_no_anion": 0, "quench_ps": 14.1, "structure_from_learned_potential": {"lattice_angstrom": [[11.0, 0.0, 0.0], [-5.5, 9.526, 0.0], [0.0, 0.0, 25.243]], "sites_fractional": [["Mo", 0.1697, 0.6808, 0.07], ["S", 0.8365, 0.3482, 0.0089], ["S", 0.8381, 0.3478, 0.1311], ["Mo", 0.3358, 0.0134, 0.0697], ["S", 0.002, 0.6807, 0.0088], ["S", 0.0037, 0.6834, 0.1313], ["Mo", 0.1697, 0.1794, 0.0702], ["S", 0.835, 0.8463, 0.0093], ["S", 0.8384, 0.8495, 0.1328], ["Mo", 0.3367, 0.5133, 0.07], ["S", 0.0029, 0.1791, 0.0085], ["S", 0.0034, 0.1802, 0.1318], ["Mo", 0.5025, 0.847, 0.0705], ["S", 0.1702, 0.5137, 0.0084], ["S", 0.1707, 0.5134, 0.1311], ["Mo", 0.5023, 0.3469, 0.071], ["S", 0.1695, 0.0136, 0.0083], ["S", 0.1706, 0.014, 0.1317], ["Mo", 0.6694, 0.6819, 0.0721], ["S", 0.3367, 0.3465, 0.0089], ["S", 0.335, 0.3464, 0.1321], ["Mo", 0.8362, 0.0133, 0.0706], ["S", 0.5041, 0.681, 0.0093], ["S", 0.5004, 0.6806, 0.1326], ["Mo", 0.6694, 0.1799, 0.0701], ["S", 0.3368, 0.8471, 0.0085], ["S", 0.3357, 0.8476, 0.1317], ["Mo", 0.8365, 0.5153, 0.0708], ["S", 0.5035, 0.1816, 0.0085], ["S", 0.5019, 0.1789, 0.1317], ["Mo", 0.0033, 0.8484, 0.0701], ["S", 0.6688, 0.5167, 0.0113], ["S", 0.6695, 0.5136, 0.1333], ["Mo", 0.0041, 0.3466, 0.0699], ["S", 0.6697, 0.0131, 0.0089], ["S", 0.6693, 0.014, 0.132], ["O", 0.1629, 0.852, 0.5727], ["O", 0.6734, 0.8926, 0.635], ["O", 0.5517, 0.0309, 0.3913], ["O", 0.5004, 0.5675, 0.4602], ["Al", 0.7606, 0.8547, 0.5892], ["Al", 0.4039, 0.5501, 0.3079], ["Al", 0.6111, 0.2213, 0.3694], ["O", 0.8229, 0.0873, 0.432], ["Al", 0.3025, 0.1255, 0.7055], ["O", 0.4795, 0.2356, 0.6826], ["O", 0.2416, 0.4846, 0.2684], ["Al", 0.8933, 0.1586, 0.5564], ["Al", 0.5667, 0.4182, 0.6689], ["O", 0.5384, 0.6924, 0.2744], ["O", 0.4833, 0.4385, 0.6107], ["O", 0.8468, 0.652, 0.5484], ["Al", 0.0988, 0.1017, 0.8486], ["O", 0.7679, 0.0302, 0.2673], ["O", 0.7327, 0.5107, 0.7035], ["Al", 0.3881, 0.9623, 0.3313], ["O", 0.9982, 0.9277, 0.8308], ["Al", 0.2337, 0.2311, 0.4802], ["O", 0.191, 0.3997, 0.62], ["Al", 0.6679, 0.5674, 0.7605], ["O", 0.9333, 0.3835, 0.4204], ["O", 0.3074, 0.322, 0.4202], ["O", 0.9564, 0.1535, 0.6217], ["Al", 0.6514, 0.5128, 0.3274], ["O", 0.9584, 0.9177, 0.3635], ["O", 0.4854, 0.9256, 0.2884], ["Al", 0.1367, 0.7324, 0.3604], ["O", 0.5341, 0.2133, 0.8603], ["O", 0.2935, 0.854, 0.4933], ["O", 0.7899, 0.5149, 0.4493], ["Al", 0.0883, 0.2214, 0.7539], ["O", 0.4171, 0.1015, 0.7639], ["O", 0.5049, 0.4923, 0.7181], ["O", 0.2714, 0.6239, 0.5631], ["O", 0.7569, 0.4952, 0.8041], ["Al", 0.1958, 0.9356, 0.5092], ["Al", 0.6479, 0.525, 0.5647], ["Al", 0.9121, 0.873, 0.7652], ["O", 0.7354, 0.1549, 0.5574], ["O", 0.9726, 0.525, 0.7225], ["Al", 0.5602, 0.9509, 0.65], ["O", 0.1845, 0.8708, 0.311], ["O", 0.5419, 0.8482, 0.4608], ["Al", 0.329, 0.8988, 0.7494], ["O", 0.2181, 0.931, 0.7032], ["Al", 0.338, 0.4999, 0.4267], ["Al", 0.7065, 0.2697, 0.6038], ["O", 0.2178, 0.7069, 0.7405], ["O", 0.5282, 0.2937, 0.4187], ["O", 0.0634, 0.1097, 0.4559], ["Al", 0.4244, 0.9187, 0.4434], ["Al", 0.7761, 0.7808, 0.3715], ["Al", 0.8437, 0.4175, 0.7729], ["O", 0.6774, 0.8663, 0.3555], ["O", 0.8522, 0.986, 0.5363], ["O", 0.207, 0.1168, 0.3547], ["Al", 0.5723, 0.1521, 0.7171], ["O", 0.998, 0.6908, 0.4042], ["O", 0.2093, 0.1553, 0.6461], ["Al", 0.0753, 0.8141, 0.828], ["O", 0.9987, 0.4408, 0.8092], ["Al", 0.9329, 0.6613, 0.4812], ["O", 0.5211, 0.0805, 0.4823], ["Al", 0.019, 0.0485, 0.6524], ["Al", 0.0676, 0.4737, 0.2774], ["O", 0.4864, 0.949, 0.7132], ["O", 0.6684, 0.256, 0.2411], ["O", 0.3422, 0.5718, 0.3671], ["Al", 0.8861, 0.2256, 0.3877], ["O", 0.9278, 0.8839, 0.6174], ["O", 0.0111, 0.6966, 0.8791], ["Al", 0.0568, 0.0969, 0.3862], ["O", 0.0013, 0.1938, 0.349], ["O", 0.6962, 0.4531, 0.9113], ["Al", 0.0202, 0.3274, 0.6481], ["O", 0.7213, 0.2537, 0.7533], ["Al", 0.8628, 0.5037, 0.6633], ["Al", 0.0351, 0.4499, 0.479], ["O", 0.7687, 0.6833, 0.2996], ["Al", 0.9564, 0.13, 0.2793], ["O", 0.2606, 0.1377, 0.8655], ["Al", 0.099, 0.9698, 0.3114], ["O", 0.9527, 0.2902, 0.2631], ["O", 0.0439, 0.043, 0.2637], ["Al", 0.8877, 0.5073, 0.3889], ["O", 0.6462, 0.7023, 0.5504], ["O", 0.0478, 0.3304, 0.7157], ["O", 0.9905, 0.0338, 0.7231], ["O", 0.0483, 0.5637, 0.2255], ["O", 0.0461, 0.5536, 0.3359], ["O", 0.4508, 0.9083, 0.5883], ["O", 0.011, 0.328, 0.5319], ["O", 0.0406, 0.598, 0.5017], ["O", 0.7109, 0.4381, 0.6131], ["O", 0.5364, 0.2, 0.5668], ["O", 0.7576, 0.2079, 0.3424], ["O", 0.7413, 0.7477, 0.7633], ["O", 0.0376, 0.1988, 0.82], ["O", 0.8925, 0.3736, 0.6306], ["O", 0.2628, 0.9026, 0.8194], ["O", 0.2557, 0.4705, 0.7759], ["O", 0.9931, 0.6802, 0.6487], ["O", 0.306, 0.8407, 0.3877], ["Al", 0.4963, 0.2256, 0.4995], ["O", 0.6651, 0.5997, 0.3868], ["Al", 0.6198, 0.4063, 0.85], ["O", 0.6429, 0.1376, 0.6531], ["O", 0.4627, 0.4164, 0.3208], ["Al", 0.9835, 0.7654, 0.5925], ["Al", 0.3783, 0.4193, 0.7682], ["Al", 0.1301, 0.5115, 0.7538], ["Al", 0.7616, 0.1916, 0.2721], ["Al", 0.3655, 0.0908, 0.8308], ["Al", 0.6059, 0.8703, 0.2908], ["O", 0.3013, 0.1191, 0.4963], ["O", 0.7307, 0.4157, 0.3476], ["Al", 0.282, 0.7804, 0.5584], ["Al", 0.0822, 0.7331, 0.711], ["Al", 0.6142, 0.483, 0.4435], ["Al", 0.6614, 0.9585, 0.4092], ["Al", 0.553, 0.0552, 0.5479], ["Al", 0.2025, 0.4493, 0.5487], ["O", 0.2592, 0.3181, 0.5401], ["Al", 0.6041, 0.7349, 0.4848], ["O", 0.5118, 0.4522, 0.8148], ["Al", 0.9184, 0.9482, 0.4789], ["O", 0.4482, 0.1491, 0.3347], ["O", 0.5708, 0.4106, 0.5097], ["O", 0.0011, 0.7724, 0.7627], ["O", 0.2585, 0.2332, 0.7494], ["Al", 0.2982, 0.3214, 0.6097], ["O", 0.2066, 0.4735, 0.472], ["O", 0.7684, 0.8166, 0.4466], ["O", 0.02, 0.8619, 0.4881], ["Al", 0.3814, 0.2576, 0.3655], ["H", 0.7155, 0.3229, 0.2133], ["H", 0.26, 0.4968, 0.2306], ["H", 0.7123, 0.7039, 0.2748], ["H", 0.0752, 0.6603, 0.231], ["H", 0.0018, 0.363, 0.8263], ["H", 0.7877, 0.5366, 0.9101], ["H", 0.5457, 0.2045, 0.8979], ["H", 0.0449, 0.6322, 0.8839]]}, "structure_after_r2scan": {"lattice_angstrom": [[11.0, 0.0, 0.0], [-5.5, 9.526, 0.0], [0.0, 0.0, 25.243]], "sites_fractional": [["Mo", 0.191, 0.7391, 0.0698], ["S", 0.8584, 0.4074, 0.0077], ["S", 0.8562, 0.4042, 0.1309], ["Mo", 0.357, 0.0723, 0.0694], ["S", 0.0239, 0.7397, 0.0085], ["S", 0.0248, 0.7396, 0.132], ["Mo", 0.1911, 0.2392, 0.0696], ["S", 0.8577, 0.9058, 0.0084], ["S", 0.858, 0.9072, 0.1325], ["Mo", 0.3585, 0.5729, 0.069], ["S", 0.0242, 0.2389, 0.0078], ["S", 0.0249, 0.2394, 0.1316], ["Mo", 0.5239, 0.906, 0.0696], ["S", 0.1907, 0.5728, 0.0075], ["S", 0.1931, 0.5722, 0.1308], ["Mo", 0.5246, 0.4063, 0.0693], ["S", 0.1894, 0.0716, 0.0078], ["S", 0.1918, 0.0733, 0.1318], ["Mo", 0.6912, 0.7405, 0.0709], ["S", 0.3579, 0.4056, 0.0073], ["S", 0.358, 0.4064, 0.1313], ["Mo", 0.8576, 0.0727, 0.0699], ["S", 0.5259, 0.7402, 0.0079], ["S", 0.523, 0.7396, 0.1319], ["Mo", 0.6903, 0.2392, 0.0688], ["S", 0.357, 0.9054, 0.0076], ["S", 0.3576, 0.9063, 0.1316], ["Mo", 0.8575, 0.573, 0.0703], ["S", 0.5231, 0.2388, 0.0072], ["S", 0.5237, 0.2391, 0.1307], ["Mo", 0.0242, 0.9062, 0.0704], ["S", 0.6918, 0.5761, 0.0093], ["S", 0.6902, 0.572, 0.1324], ["Mo", 0.0245, 0.4059, 0.0697], ["S", 0.691, 0.072, 0.0075], ["S", 0.6905, 0.0732, 0.1312], ["O", 0.158, 0.8362, 0.5731], ["O", 0.6696, 0.8793, 0.6351], ["O", 0.5463, 0.0182, 0.391], ["O", 0.4957, 0.5542, 0.4596], ["Al", 0.7554, 0.8406, 0.5889], ["Al", 0.3956, 0.5353, 0.3075], ["Al", 0.6062, 0.2091, 0.3685], ["O", 0.8185, 0.0758, 0.4309], ["Al", 0.2966, 0.1109, 0.7061], ["O", 0.4728, 0.2195, 0.6827], ["O", 0.2338, 0.4748, 0.2674], ["Al", 0.8892, 0.1448, 0.5567], ["Al", 0.5615, 0.4025, 0.6694], ["O", 0.5316, 0.676, 0.2749], ["O", 0.4783, 0.4242, 0.6111], ["O", 0.8407, 0.6359, 0.549], ["Al", 0.092, 0.0848, 0.8495], ["O", 0.7638, 0.0146, 0.2673], ["O", 0.7265, 0.4915, 0.7053], ["Al", 0.385, 0.9496, 0.3316], ["O", 0.9921, 0.9106, 0.8315], ["Al", 0.2287, 0.217, 0.4805], ["O", 0.185, 0.3852, 0.6203], ["Al", 0.6596, 0.5481, 0.7619], ["O", 0.9277, 0.3711, 0.4199], ["O", 0.3013, 0.3078, 0.4204], ["O", 0.9514, 0.1387, 0.6221], ["Al", 0.6458, 0.5016, 0.3262], ["O", 0.9545, 0.9063, 0.3641], ["O", 0.4832, 0.9131, 0.2889], ["Al", 0.132, 0.7191, 0.3603], ["O", 0.5279, 0.197, 0.8614], ["O", 0.2902, 0.8399, 0.4939], ["O", 0.7841, 0.5024, 0.4487], ["Al", 0.0784, 0.1996, 0.7538], ["O", 0.4109, 0.0872, 0.7644], ["O", 0.4988, 0.4758, 0.7184], ["O", 0.2696, 0.6106, 0.5635], ["O", 0.7501, 0.4781, 0.8062], ["Al", 0.1918, 0.9207, 0.5097], ["Al", 0.642, 0.5097, 0.565], ["Al", 0.9042, 0.8542, 0.7664], ["O", 0.7313, 0.1406, 0.5578], ["O", 0.9673, 0.5091, 0.7233], ["Al", 0.5558, 0.937, 0.6507], ["O", 0.181, 0.8584, 0.3113], ["O", 0.5388, 0.8357, 0.4604], ["Al", 0.3231, 0.8843, 0.7502], ["O", 0.2112, 0.9169, 0.7042], ["Al", 0.3323, 0.4858, 0.4267], ["Al", 0.702, 0.2555, 0.6043], ["O", 0.2115, 0.6928, 0.7409], ["O", 0.5222, 0.2802, 0.4182], ["O", 0.0585, 0.095, 0.4563], ["Al", 0.4198, 0.9052, 0.4435], ["Al", 0.7729, 0.7685, 0.3721], ["Al", 0.8366, 0.4023, 0.7734], ["O", 0.6732, 0.8524, 0.3556], ["O", 0.848, 0.9725, 0.5362], ["O", 0.2025, 0.104, 0.3549], ["Al", 0.5659, 0.1367, 0.7176], ["O", 0.9944, 0.6781, 0.4046], ["O", 0.2026, 0.1406, 0.6465], ["Al", 0.0695, 0.7967, 0.8288], ["O", 0.9922, 0.4252, 0.8099], ["Al", 0.9272, 0.6461, 0.4814], ["O", 0.5156, 0.0672, 0.4823], ["Al", 0.0126, 0.0322, 0.6526], ["Al", 0.0585, 0.4606, 0.2763], ["O", 0.48, 0.9347, 0.7135], ["O", 0.6641, 0.2388, 0.239], ["O", 0.3326, 0.5547, 0.3668], ["Al", 0.8821, 0.2143, 0.3867], ["O", 0.9229, 0.8692, 0.6169], ["O", 0.0062, 0.6764, 0.8789], ["Al", 0.053, 0.0853, 0.3866], ["O", 0.9983, 0.1822, 0.3488], ["O", 0.6811, 0.4398, 0.9141], ["Al", 0.0153, 0.3123, 0.649], ["O", 0.7145, 0.2383, 0.754], ["Al", 0.8576, 0.4882, 0.6643], ["Al", 0.0294, 0.4354, 0.4787], ["O", 0.7769, 0.6719, 0.3016], ["Al", 0.9525, 0.1169, 0.2792], ["O", 0.2543, 0.1221, 0.866], ["Al", 0.0954, 0.9569, 0.3118], ["O", 0.9466, 0.2756, 0.2628], ["O", 0.0392, 0.0291, 0.264], ["Al", 0.8822, 0.4953, 0.3882], ["O", 0.641, 0.6887, 0.5501], ["O", 0.0437, 0.314, 0.7166], ["O", 0.9824, 0.0148, 0.7234], ["O", 0.0308, 0.5473, 0.2251], ["O", 0.0402, 0.5412, 0.3351], ["O", 0.4474, 0.896, 0.5885], ["O", 0.0061, 0.3135, 0.5318], ["O", 0.0335, 0.5819, 0.5023], ["O", 0.7058, 0.4238, 0.6142], ["O", 0.5342, 0.1879, 0.5667], ["O", 0.7521, 0.1944, 0.3417], ["O", 0.7335, 0.7285, 0.7653], ["O", 0.0305, 0.1806, 0.8201], ["O", 0.888, 0.3589, 0.6314], ["O", 0.2567, 0.8877, 0.8199], ["O", 0.2555, 0.4641, 0.7766], ["O", 0.9862, 0.6655, 0.6495], ["O", 0.3012, 0.8273, 0.388], ["Al", 0.4914, 0.2124, 0.4997], ["O", 0.6593, 0.587, 0.3858], ["Al", 0.6116, 0.3906, 0.8518], ["O", 0.6376, 0.1236, 0.6536], ["O", 0.4565, 0.4029, 0.3205], ["Al", 0.9783, 0.7497, 0.5926], ["Al", 0.3715, 0.4054, 0.7685], ["Al", 0.1252, 0.4975, 0.7548], ["Al", 0.7553, 0.1744, 0.2713], ["Al", 0.3596, 0.0755, 0.8315], ["Al", 0.601, 0.8536, 0.2906], ["O", 0.2958, 0.1045, 0.4966], ["O", 0.724, 0.403, 0.3472], ["Al", 0.2789, 0.7666, 0.559], ["Al", 0.0766, 0.7189, 0.7115], ["Al", 0.6088, 0.4698, 0.443], ["Al", 0.6571, 0.9468, 0.4085], ["Al", 0.5493, 0.0421, 0.5477], ["Al", 0.1971, 0.4355, 0.549], ["O", 0.2543, 0.3041, 0.5405], ["Al", 0.5993, 0.7215, 0.4845], ["O", 0.5043, 0.4346, 0.8151], ["Al", 0.9146, 0.9329, 0.4793], ["O", 0.4435, 0.136, 0.3339], ["O", 0.5659, 0.3973, 0.5094], ["O", 0.9943, 0.7552, 0.7636], ["O", 0.2512, 0.2188, 0.7494], ["Al", 0.293, 0.3077, 0.6103], ["O", 0.2016, 0.4602, 0.4722], ["O", 0.7644, 0.802, 0.4471], ["O", 0.0153, 0.8467, 0.4892], ["Al", 0.3767, 0.2443, 0.3651], ["H", 0.7165, 0.3116, 0.2134], ["H", 0.2548, 0.4871, 0.2298], ["H", 0.7598, 0.7048, 0.2686], ["H", 0.061, 0.6451, 0.2294], ["H", 0.9954, 0.3485, 0.8277], ["H", 0.7736, 0.522, 0.9131], ["H", 0.5404, 0.1875, 0.8988], ["H", 0.0306, 0.6039, 0.88]]}, "definitions": "The barrier for holes is the channel's valence edge less the insulator's, and that for electrons is the insulator's conduction edge less the channel's. By our own rule, the glass's valence edge passes over one filled level for every 20 anions, which in oxides usually puts it 0.2 to 0.7 eV under the highest, and with nitrogen can put it further. Its conduction edge passes over up to as many empty levels that are spread over fewer than ten atoms.", "run_times": ["r²SCAN and HSE06 on the channel in our DFT code, 2 runs (3 to 12 atoms): 8 to 30 s each on 16 vCPUs (AMD EPYC, Intel Xeon).", "melt, quench and vibrations of the glass with PET-MAD, 6 runs (125 atoms): 1,840 to 2,189 s each on 4 vCPUs (Intel Xeon).", "r²SCAN relaxation of the glass in our DFT code, 6 runs (125 atoms): 111 to 282 s each on 16 vCPUs (AMD EPYC, Intel Xeon).", "levels of the glass in our DFT code, once with HSE06 and twice with dielectric-dependent PBE0, 6 runs (125 atoms): 141 to 354 s each on 16 vCPUs (AMD EPYC, Intel Xeon).", "melt and quench of the film with PET-MAD, 16 runs (147 atoms): 1,291 to 2,036 s each on 4 vCPUs (AMD EPYC, Intel Xeon).", "relaxation of the sheet on the film with PET-MAD and D3, 16 runs (183 atoms): 588 to 956 s each on 4 vCPUs (AMD EPYC).", "r²SCAN+rVV10 relaxation of the stack in our DFT code, 16 runs (183 atoms): 47 to 216 s each on 16 vCPUs (AMD EPYC, Intel Xeon)."]}